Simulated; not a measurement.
{"formula": "Hg2(AsO4)F", "space_group": "C2/c", "property": "point defect", "of": {"defect": "O on F's site"}, "method": {"name": "HSE06 supercell at one k-point, with the atoms held where r²SCAN left them after a search in PBEsol, and corrected for its size", "program": "VASP 6.6.1, with our DFT code for the band gap and the permittivities, and pydefect 0.10.1 for the correction"}, "notes": ["Charges from +1 to −1 were calculated, in a supercell of 96 atoms whose images lie 11.8 Å apart. There, at one mean-value k-point, away from Γ, VASP relaxed ten defect structures with PBEsol, and then, with r²SCAN, the best at each charge that the defect held. A relaxation stops, often at its first step in the second functional, once it is predicted to gain under 4 meV more in the first or 8 meV in the second, and that gain is counted. One that runs out of steps may have up to 50 meV left. The size correction (after Kumagai and Oba) uses a static permittivity of 10.7 to 15.9 by axis.", "Each charge's spin was chosen at a k-point that splits degenerate levels, and in PBEsol unless another came close there, so a higher one may be the true one. Only the nearest neighbours are listed, so longer bonds may be left out.", "The remaining notes are on the crystal's structure and ground state.", "The gap in r²SCAN is typically 20 to 30% too narrow, by our tests."], "values": {"host_band_gap_eV": 2.21, "stable_charges": [1, 0, -1], "transition_levels": [{"charges": "+1/0", "above_valence_band_eV": 0.39, "below_conduction_band_eV": 1.82}, {"charges": "0/-1", "above_valence_band_eV": 1.03, "below_conduction_band_eV": 1.18}]}, "structure": {"cell": {"a": 14.915, "b": 6.748, "c": 11.815, "beta": 124.04}, "sites": [["Hg", "8f", 0.0527, 0.2473, 0.4868], ["Hg", "8f", 0.1518, 0.3871, 0.8414], ["As", "8f", 0.1777, 0.1076, 0.3053], ["O", "8f", 0.0852, 0.0593, 0.1381], ["O", "8f", 0.1358, 0.2995, 0.3575], ["O", "8f", 0.1878, 0.0847, 0.904], ["O", "8f", 0.2034, 0.3414, 0.6752], ["F", "8f", 0.0124, 0.4147, 0.8913]], "relaxed_in": "r²SCAN", "starting_structure": "a guess, made by putting other elements into another crystal's structure, and relaxing or resizing it with learned potentials"}, "ground_state": {"method": "r²SCAN", "program": "our DFT code", "energy_above_hull_meV_per_atom": 0, "magnetic_order": "none"}, "notes_on_the_results": {"notes": ["VASP then ran HSE06 on four of the defect's structures and on the perfect cell, with the atoms held. Those are the states that were stable in r²SCAN or might become so, and the hybrid hasn't tested any other charge. The valence-band top is the perfect cell's highest level, moved by r²SCAN's step from its k-point to the true top, and the gap of 2.2 eV is HSE06's by our DFT code. These values leave out spin–orbit coupling, which narrows the ground state's gap by 0.05 eV.", "As the Fermi level rises through the gap, the defect's charge goes from +1 to 0, then −1. (+1/0) lies 0.39 eV above the valence-band top and 1.82 eV below the conduction-band bottom. (0/−1) lies 1.03 eV above the valence-band top and 1.18 eV below the conduction-band bottom.", "Counting from the valence-band top, the study from r²SCAN's energies, in the same gap, has (+1/0) at 0.73 eV; (0/−1) at 1.12 eV.", "At a charge of −1, it has 4 Hg at 2.24 to 2.32 Å and 2 O at 2.91 to 3.02 Å, where F had 4 Hg at 2.42 to 2.47 Å and 2 O at 2.84 to 2.90 Å. At a charge of 0, with one unpaired electron and 57% of the atoms' spin on one O, it has 4 Hg at 2.17 to 2.39 Å and 2 O at 2.88 to 2.94 Å, where F had 4 Hg at 2.42 to 2.47 Å and 2 O at 2.84 to 2.90 Å, and lies 0.3 Å off the site. At a charge of +1, with two unpaired electrons and 50% of the atoms' spin on one O, it has 4 Hg at 2.27 to 2.60 Å and 2 O at 2.82 to 2.93 Å, where F had 4 Hg at 2.42 to 2.47 Å and 2 O at 2.84 to 2.90 Å."], "on_the_method": {"known_error": "This sort of defect wasn't checked systematically, but donors' levels deeper than 0.1 eV were 0.3 eV from measured ones on average, and anion vacancies' 0.5 eV."}}, "run_times": {"this_property": ["Our DFT code, r²SCAN single point (32 atoms, 24 k-points): 27 s on 4 vCPUs (Intel Xeon).", "Our DFT code, r²SCAN single point (32 atoms, 72 k-points): 18 s on 16 vCPUs (Intel Xeon).", "Our DFT code, HSE06 single point with band energies (32 atoms, 45 k-points, bands at 1 k-point): 8.7 min on 32 vCPUs (Intel Xeon).", "Our DFT code, r²SCAN single point with band energies (32 atoms, 45 k-points, bands at 4 k-points): 13 s on 16 vCPUs (AMD EPYC).", "Our DFT code, r²SCAN DFPT Γ-point phonons, permittivity and Born charges with their ground state (32 atoms, 60 k-points, further k-points of its own for the field's response): 14 min on 16 vCPUs (Intel Xeon).", "pydefect, finite-size charge corrections, 20 runs: 2 to 4 s each on 4 vCPUs, summing to 45 s.", "Its runs, timed or not, include those on the perfect crystal, and the semilocal search for the defect's structures."]}}